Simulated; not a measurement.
{"material": "amorphous InLaO₃ on 4H-SiC", "family": "amorphous insulators on GaN and silicon carbide", "design": {"channel": "4H-SiC", "host": "La", "guest": "In", "share": 0.5, "nitrogen": 0}, "what": "one cell of amorphous InLaO₃", "formula": "In20La20O60", "method": "Quenched from the melt with the learned potential PET-MAD, which also gave the vibrations, and relaxed with its cell in r²SCAN (our DFT code). The gap with vibrations is from one snapshot, so its difference from the gap at rest is noisy. A gap is at Γ. It passes over one filled level for every 20 anions, and up to as many empty ones that are spread over fewer than ten atoms. The optical permittivity is from r²SCAN in VASP.", "check_against_measurements": {"summary": "Barriers for holes were compared with 18 photoemission values from three groups, mostly of simple oxides on GaN. A change of insulator within one group's values was 0.63 eV off, against 1.03 eV for predicting no change, but among the metal oxides alone it was hardly better than predicting no change. Barriers for electrons failed the same check (1.6 eV off, no better than no change), and oxynitrides, the interface's own dipole and the other properties are unchecked.", "properties": {"barrier for holes": {"bar": "missed, with an error in a change of 0.63 eV, where 0.5 was allowed and predicting no change gives 1.03", "least_change_taken_as_resolved": "0.65 eV"}}, "failed": {"barrier for electrons": "an error in a change of 1.63 eV, against a bar of 0.50 and 1.60 for predicting no change"}}, "known_limit": "Against 12 measured cases on GaN and SiC, ten of this method's conduction edges were within about 0.8 eV, as often high as low. MgO's was about 3 eV too low, and that of an oxide of Al and Ti 1.5 eV too high. So a change in the barrier for electrons between insulators was no better than predicting none.", "caveats": ["By our own rule, a cell is partly crystallised if its cations' strongest Bragg peak is over half a perfect crystal's. Glassy ones have 0.15 to 0.4 of it, and some lie between.", "The hybrid's gaps of these glasses can miss those of real films by about 2 eV either way. Silica's is 9.9 eV against a measured 8.9 (Afanas'ev and Stesmans, 2000), and MgO's barriers on GaN are 2.3 eV for holes and 0.1 for electrons, against a measured 1.2 and 2.8 (Supardan and colleagues, 2019)."], "quench_ps": 13.8, "partly_crystallised": false, "density_g_cm3": 6.22, "optical_permittivity_zz": 4.144, "gap_ev": {"r2scan": 2.517, "hse06": 3.439, "dielectric_dependent_pbe0": 4.094, "dielectric_dependent_pbe0_with_vibrations": 3.882}, "cations": {"In": {"anions_around": 5.0, "median_bond_angstrom": 2.148}, "La": {"anions_around": 6.8, "median_bond_angstrom": 2.477}}, "largest_force_left_ev_angstrom": 0.019, "structure_from_learned_potential": {"lattice_angstrom": [[11.731, 0.0, 0.0], [0.0, 11.731, 0.0], [0.0, 0.0, 11.731]], "sites_fractional": [["In", 0.0894, 0.3009, 0.4324], ["In", 0.5519, 0.659, 0.2569], ["In", 0.0548, 0.82, 0.5974], ["La", 0.4521, 0.4199, 0.42], ["La", 0.1733, 0.308, 0.9317], ["O", 0.6484, 0.527, 0.9162], ["O", 0.4336, 0.6315, 0.3948], ["In", 0.889, 0.1296, 0.5143], ["O", 0.8067, 0.3097, 0.8507], ["O", 0.2687, 0.0079, 0.5138], ["O", 0.48, 0.8362, 0.5496], ["O", 0.1646, 0.7315, 0.9469], ["O", 0.0355, 0.2115, 0.5788], ["In", 0.6188, 0.2003, 0.5662], ["O", 0.4878, 0.7206, 0.7593], ["O", 0.5368, 0.8344, 0.2503], ["O", 0.5625, 0.0348, 0.0825], ["O", 0.1062, 0.3996, 0.2791], ["La", 0.7828, 0.3975, 0.032], ["O", 0.4938, 0.6021, 0.106], ["La", 0.4668, 0.4141, 0.0279], ["O", 0.3196, 0.0086, 0.9905], ["In", 0.4396, 0.9147, 0.1145], ["O", 0.4447, 0.9947, 0.76], ["La", 0.0172, 0.7973, 0.1068], ["O", 0.3805, 0.5591, 0.903], ["La", 0.3047, 0.8627, 0.8414], ["In", 0.5344, 0.6723, 0.9343], ["O", 0.451, 0.4616, 0.6404], ["O", 0.0149, 0.4477, 0.5218], ["O", 0.3545, 0.1605, 0.2242], ["O", 0.2909, 0.8962, 0.2159], ["O", 0.767, 0.3204, 0.2114], ["La", 0.3522, 0.8322, 0.3967], ["O", 0.1252, 0.6384, 0.2024], ["La", 0.5193, 0.1308, 0.9102], ["La", 0.5872, 0.6715, 0.5495], ["La", 0.2837, 0.6355, 0.0756], ["O", 0.1542, 0.2062, 0.1043], ["O", 0.7895, 0.2525, 0.5921], ["In", 0.0157, 0.5, 0.1518], ["O", 0.9207, 0.5502, 0.3059], ["O", 0.1456, 0.8067, 0.436], ["O", 0.6395, 0.0242, 0.5638], ["O", 0.6987, 0.7887, 0.439], ["In", 0.8569, 0.6234, 0.6198], ["In", 0.4436, 0.0095, 0.5815], ["La", 0.7472, 0.937, 0.0843], ["O", 0.7213, 0.0485, 0.2812], ["O", 0.1028, 0.4651, 0.8338], ["In", 0.8526, 0.1396, 0.8795], ["O", 0.4054, 0.7858, 0.9978], ["O", 0.9211, 0.2358, 0.3765], ["In", 0.1058, 0.6352, 0.8102], ["O", 0.2584, 0.4331, 0.0739], ["O", 0.7298, 0.7308, 0.6913], ["O", 0.605, 0.2754, 0.0309], ["O", 0.2212, 0.2698, 0.725], ["O", 0.1461, 0.1392, 0.3546], ["La", 0.6003, 0.1981, 0.2217], ["La", 0.6349, 0.8919, 0.7469], ["La", 0.0905, 0.5888, 0.4032], ["O", 0.9832, 0.9783, 0.5194], ["O", 0.2767, 0.3251, 0.4116], ["O", 0.8448, 0.1101, 0.0523], ["O", 0.8601, 0.5148, 0.7584], ["In", 0.6323, 0.9436, 0.3883], ["La", 0.9629, 0.1895, 0.1846], ["In", 0.2616, 0.3205, 0.2157], ["La", 0.6795, 0.4207, 0.7438], ["O", 0.4447, 0.3779, 0.232], ["O", 0.9151, 0.5978, 0.0394], ["O", 0.9414, 0.7032, 0.4873], ["O", 0.8493, 0.8087, 0.2111], ["O", 0.8952, 0.8498, 0.9732], ["O", 0.6804, 0.5737, 0.3336], ["O", 0.6593, 0.7995, 0.9376], ["O", 0.9761, 0.7201, 0.725], ["O", 0.6097, 0.2984, 0.4153], ["In", 0.3685, 0.5891, 0.7308], ["In", 0.2275, 0.0516, 0.1416], ["In", 0.0948, 0.9706, 0.3759], ["La", 0.1497, 0.0932, 0.6777], ["O", 0.3851, 0.2841, 0.8949], ["O", 0.5661, 0.2519, 0.7324], ["O", 0.9758, 0.353, 0.0605], ["O", 0.4658, 0.0179, 0.3929], ["O", 0.7074, 0.0432, 0.8492], ["O", 0.2239, 0.668, 0.6796], ["In", 0.8193, 0.6991, 0.341], ["In", 0.3916, 0.2987, 0.7097], ["O", 0.0167, 0.1729, 0.8217], ["In", 0.3265, 0.1431, 0.4019], ["La", 0.7945, 0.4019, 0.3946], ["La", 0.8245, 0.6874, 0.8893], ["La", 0.9797, 0.3579, 0.7135], ["O", 0.1499, 0.903, 0.7227], ["O", 0.7208, 0.5131, 0.5624], ["O", 0.4271, 0.1955, 0.5563], ["O", 0.0604, 0.9817, 0.1999]]}, "structure_after_r2scan": {"lattice_angstrom": [[11.706, -0.208, 0.259], [-0.208, 11.834, -0.106], [0.259, -0.106, 11.638]], "sites_fractional": [["In", 0.0833, 0.2956, 0.434], ["In", 0.5516, 0.6623, 0.2561], ["In", 0.0553, 0.825, 0.5998], ["La", 0.4506, 0.4274, 0.4175], ["La", 0.168, 0.3059, 0.9348], ["O", 0.6497, 0.5265, 0.9178], ["O", 0.4294, 0.6388, 0.4008], ["In", 0.8677, 0.1251, 0.5208], ["O", 0.8087, 0.3089, 0.8501], ["O", 0.2725, 0.003, 0.5106], ["O", 0.5047, 0.8581, 0.5411], ["O", 0.1618, 0.7318, 0.9508], ["O", 0.0148, 0.2104, 0.5833], ["In", 0.6139, 0.2017, 0.5583], ["O", 0.4943, 0.7147, 0.7474], ["O", 0.5346, 0.8362, 0.249], ["O", 0.5633, 0.0316, 0.0797], ["O", 0.1018, 0.3978, 0.2819], ["La", 0.7854, 0.3972, 0.0314], ["O", 0.4888, 0.6099, 0.1046], ["La", 0.4684, 0.4149, 0.0286], ["O", 0.3222, 0.0053, 0.9954], ["In", 0.4378, 0.9105, 0.112], ["O", 0.4515, 0.9913, 0.76], ["La", 0.014, 0.7937, 0.1064], ["O", 0.386, 0.5529, 0.9004], ["La", 0.2982, 0.8635, 0.8409], ["In", 0.5338, 0.6713, 0.9272], ["O", 0.4492, 0.4582, 0.6396], ["O", 0.0168, 0.4475, 0.5246], ["O", 0.3595, 0.166, 0.2248], ["O", 0.2941, 0.9069, 0.2289], ["O", 0.7719, 0.3138, 0.2103], ["La", 0.357, 0.8341, 0.3987], ["O", 0.1217, 0.6381, 0.201], ["La", 0.5171, 0.1297, 0.912], ["La", 0.5893, 0.6723, 0.5501], ["La", 0.2818, 0.6323, 0.0708], ["O", 0.1547, 0.2036, 0.1108], ["O", 0.7784, 0.2787, 0.5861], ["In", 0.0162, 0.4954, 0.1503], ["O", 0.9154, 0.5437, 0.3048], ["O", 0.1508, 0.8049, 0.4387], ["O", 0.7008, 0.0451, 0.5443], ["O", 0.702, 0.7886, 0.4345], ["In", 0.8594, 0.6225, 0.6186], ["In", 0.4332, 0.0132, 0.5863], ["La", 0.7438, 0.9298, 0.0857], ["O", 0.7258, 0.0431, 0.2692], ["O", 0.1122, 0.4673, 0.8338], ["In", 0.8495, 0.1408, 0.8789], ["O", 0.404, 0.7854, 0.99], ["O", 0.9162, 0.2261, 0.3794], ["In", 0.1024, 0.6349, 0.8132], ["O", 0.2541, 0.4338, 0.0759], ["O", 0.7381, 0.7336, 0.6917], ["O", 0.6026, 0.2758, 0.0328], ["O", 0.2178, 0.2676, 0.7261], ["O", 0.1507, 0.1346, 0.3651], ["La", 0.6018, 0.1874, 0.2211], ["La", 0.6412, 0.8921, 0.7408], ["La", 0.0886, 0.5881, 0.4017], ["O", 0.987, 0.9782, 0.5291], ["O", 0.2735, 0.325, 0.4163], ["O", 0.8395, 0.1056, 0.0503], ["O", 0.862, 0.5151, 0.7568], ["In", 0.6397, 0.9429, 0.3909], ["La", 0.9532, 0.1846, 0.1845], ["In", 0.2591, 0.3219, 0.2189], ["La", 0.6819, 0.415, 0.7381], ["O", 0.4353, 0.392, 0.2298], ["O", 0.9168, 0.5889, 0.0354], ["O", 0.9409, 0.7031, 0.4817], ["O", 0.837, 0.7961, 0.2045], ["O", 0.8987, 0.8453, 0.9727], ["O", 0.6676, 0.5695, 0.3341], ["O", 0.6592, 0.8006, 0.9319], ["O", 0.9812, 0.7166, 0.7247], ["O", 0.6007, 0.2993, 0.4104], ["In", 0.3664, 0.5851, 0.7308], ["In", 0.2294, 0.0544, 0.148], ["In", 0.0965, 0.9658, 0.3784], ["La", 0.1359, 0.0964, 0.6705], ["O", 0.3818, 0.2797, 0.9003], ["O", 0.563, 0.2485, 0.7315], ["O", 0.9787, 0.3479, 0.0569], ["O", 0.4879, 0.0416, 0.4015], ["O", 0.706, 0.0451, 0.8403], ["O", 0.2345, 0.6809, 0.6934], ["In", 0.8169, 0.6897, 0.3391], ["In", 0.3903, 0.299, 0.7155], ["O", 0.0172, 0.1753, 0.8266], ["In", 0.3308, 0.1469, 0.4038], ["La", 0.7922, 0.3952, 0.3977], ["La", 0.821, 0.6847, 0.8906], ["La", 0.9824, 0.362, 0.7166], ["O", 0.1499, 0.9116, 0.7255], ["O", 0.7184, 0.5199, 0.5611], ["O", 0.4217, 0.193, 0.5643], ["O", 0.0608, 0.9759, 0.2035]]}, "run_times": ["r²SCAN and HSE06 on the channel's crystal in our DFT code (8 atoms): 8 s on 16 vCPUs (Intel Xeon).", "melt, quench and vibrations of the glass with PET-MAD, 6 runs (100 atoms): 862 to 1,964 s each on 4 vCPUs (AMD EPYC, Intel Xeon).", "r²SCAN relaxation of the glass in our DFT code, 6 runs (100 atoms): 172 to 938 s each on 16 vCPUs (AMD EPYC, Intel Xeon).", "levels of the glass in our DFT code, once with HSE06 and twice with dielectric-dependent PBE0, 6 runs (100 atoms): 306 to 519 s each on 16 vCPUs (AMD EPYC, Intel Xeon).", "melt and quench of the insulator on the channel with PET-MAD, 10 runs (275 atoms): 646 to 1,618 s each on 16 vCPUs (AMD EPYC, Intel Xeon).", "r²SCAN relaxation of the stack in our DFT code, 10 runs (371 atoms): 220 to 592 s each on 16 vCPUs (AMD EPYC, Intel Xeon)."]}